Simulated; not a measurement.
{"formula": "RbMn2PuBr8", "space_group": "P-3", "property": "orbital make-up of the electronic states", "method": {"name": "r²SCAN+U (U = 1.7 eV on Mn and 1 eV on Pu), with Löwdin's projections of the states", "program": "dft", "known_error": "We haven't tested it with a U on an f shell, and without a U another choice of orbitals often changes a share by 10 to 60% of itself, and typically moves a centre by 0.1 eV, or by 0.3 for an early metal's d and 0.7 for a metal's p."}, "notes": ["The DFT code projects the states on free atoms' orbitals, made orthogonal by Löwdin's method, and our own script averages over energy, so counts and shares are approximate.", "A shell's centre is the mean energy of the middle 80% of its filled states, over all its element's atoms, and its marks are the means around their 10% and 90% points. Its count includes its share of the bonds, so a formally empty shell has one too.", "Energies are from the valence-band top, and states are counted down to −12 eV, or −17 for Rb 4p, Pu 6d and Br 4p. A shell may have gaps between its marks, so its centre is a mean and needn't be a level. Weight in a distant band can pull a mark far out, and the centre too.", "The U lowers the filled states of the shell that it acts on and raises the empty ones, so these figures depend on its size.", "In reality the 5f states of Pu are much changed by spin–orbit coupling and by correlation, which are left out, so their figures are only a rough guide.", "The shares of the highest filled and the lowest empty state are means over any states that are degenerate with them. Those within 0.3 eV can differ, since a flatter band nearby can outweigh that state.", "The rest of the states lies in shells that aren't named, such as most elements' outer s, or in no orbital, as between the atoms. Most metals' empty p shells aren't projected on, so their neighbours' counts and shares take in part of that weight.", "The d shell of Pu is wide enough to take in part of the neighbours' states, so its weight in the filled states can be too high.", "These states are calculated without spin–orbit coupling, which would split Br 4p and Rb 4p.", "The remaining notes are on the crystal's structure and ground state.", "In our tests on five chlorides and bromides, the gap in r²SCAN with a U was up to 1.5 eV too narrow.", "r²SCAN+U can choose the wrong magnetic order, or give one to a crystal that really has none."], "caution": "The crystal's structure or ground state is in some doubt; see the notes after the results.", "values": {"filled_shells": {"Rb 4p": {"electrons_per_atom": 6.0, "centre_eV": -10.08, "lower_mark_eV": -10.1, "upper_mark_eV": -10.0}, "Mn 3d": {"electrons_per_atom": 5.2, "centre_eV": -3.32, "lower_mark_eV": -4.2, "upper_mark_eV": -1.2}, "Pu 6d": {"electrons_per_atom": 1.8, "centre_eV": null, "lower_mark_eV": null, "upper_mark_eV": -1.7}, "Pu 5f": {"electrons_per_atom": 5.3, "centre_eV": -0.8, "lower_mark_eV": -2.0, "upper_mark_eV": -0.1}, "Br 4p": {"electrons_per_atom": 5.5, "centre_eV": -2.0, "lower_mark_eV": -3.6, "upper_mark_eV": -0.6}}, "shares_within_0.3_eV_of_the_valence_band_top_percent": {"Pu 5f": 50, "Br 4p": 45, "Mn 3d": 4, "the rest": 1}, "shares_within_0.3_eV_of_the_conduction_band_bottom_percent": {"Pu 5f": 91, "Br 4p": 7, "the rest": 1}, "shares_of_the_highest_filled_state_percent": {"Pu 5f": 49, "Br 4p": 44, "Mn 3d": 6, "the rest": 1}, "shares_of_the_lowest_empty_state_percent": {"Pu 5f": 92, "Br 4p": 7, "the rest": 1}, "other_spins_edge_below_the_valence_band_top_eV": 0.39, "other_spins_edge_above_the_conduction_band_bottom_eV": 1.63, "top_and_bottom_have_opposite_spins": false}, "structure": {"cell": {"a": 6.924, "c": 10.202}, "sites": [["Rb", "1a", 0, 0, 0], ["Mn", "2d", "1/3", "2/3", 0.2414], ["Pu", "1b", 0, 0, 0.5], ["Br", "2d", "1/3", "2/3", 0.0033], ["Br", "6g", 0.0147, 0.3355, 0.6746]], "relaxed_in": "r²SCAN+U (U = 1.7 eV on Mn and 1 eV on Pu)", "starting_structure": "a calculated one from the Alexandria database"}, "ground_state": {"method": "r²SCAN+U", "program": "dft", "energy_above_hull_meV_per_atom": 75, "magnetic_order": "ferromagnetic", "kind_of_order_is_decided_in_this_method": false}, "notes_on_the_results": {"notes": ["Part of Pu 6d lies far down, among the s bands, which pull its lower mark down to −14.5 eV, and can pull its centre too, which comes out at −4.96 eV, so neither is given as a value.", "The highest energy at which Rb 4p holds most of the states is −10.04 eV, and the next band begins 5.65 eV above that.", "The remaining notes are on the crystal's structure and ground state.", "The ground state's moments on plutonium are the spins alone, without the orbital moments that spin–orbit coupling brings. The real moments on plutonium, and their order, may be quite different, or they may vanish.", "The magnetic order is undecided, since the lowest states are too close to rank with confidence.", "The gap depends on the order: in r²SCAN+U and on the same k-points, another state, with opposed spins and no net moment, has a gap that is 0.07 eV wider.", "An order of the f orbitals strains the crystal by up to 0.4% and shifts atoms by up to 0.02 Å, which is averaged out in the structure that is given.", "The electrons with a U may settle in several states, and this is the lowest that a search found in this cell."]}, "run_times": {"this_property": ["r²SCAN+U single point with density of states (12 atoms, 75 k-points, 600-point k-mesh for the density of states, spin-polarised): 3.2 min on 16 vCPUs (Intel Xeon)."]}}